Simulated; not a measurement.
{"formula": "Dy8CoGa3", "space_group": "P6_3mc", "property": "magnetic ground state among collinear orders", "method": {"name": "r²SCAN", "program": "our DFT code", "known_error": "On insulators without a U in our tests, it told rightly whether a magnet has a net moment or is an antiferromagnet in 124 of 135, missed measured ordered moments by 0.4 μB on average, and gave an order to 9 of 22 that really have none. Its competing phases and elements may have used any of our builds. Put on one zero, their energies agreed within 0.13 meV per atom in nine of ten, but about one magnetic run in fifty ended in another state."}, "notes": ["The moments are spins alone, and a site's is that within a sphere whose radius is about 0.4 of its atom's shortest bond.", "Dy is calculated as trivalent, with its 4f electrons held in the core, so their moment and levels are left out. Its PAW file is pslibrary's, regenerated with an added f projector that was set by agreement with VASP."], "caution": "Some of these results are doubtful; see the notes after them.", "values": {"magnetic_order_without_4f_moments": "antiferromagnetic", "kind_of_order_is_decided_in_this_method": true, "net_moment_without_4f_moments_μB_per_formula_unit": 0.0, "site_moments_without_4f_moments_μB": {"Co": [0.53, -0.53]}, "list_of_orders": [{"order": "the ground state's order (spins opposed in half of the Co–Co pairs at 6.70 Å)", "energy_meV_per_magnetic_atom": -2.0}, {"order": "spins opposed in all of the Co–Co pairs at 6.70 Å", "energy_meV_per_magnetic_atom": -1.3}, {"order": "spins opposed in 2/3 of the Co–Co pairs at 6.70 Å", "energy_meV_per_magnetic_atom": -0.6}, {"order": "spins opposed in 1/3 of the Co–Co pairs at 6.70 Å (0.3 μB on Co)", "energy_meV_per_magnetic_atom": -0.1}, {"order": "parallel spins on Co (0.4 μB on Co)", "energy_meV_per_magnetic_atom": 0}]}, "structure": {"cell": {"a": 9.947, "c": 6.905}, "sites": [["Dy", "2a", 0, 0, 0], ["Dy", "2b", "1/3", "2/3", 0.0984], ["Dy", "6c", 0.1725, 0.8275, 0.7796], ["Dy", "6c", 0.4631, 0.5369, 0.4794], ["Co", "2b", "1/3", "2/3", 0.7128], ["Ga", "6c", 0.1638, 0.8362, 0.2286]], "relaxed_in": "r²SCAN", "starting_structure": "a calculated one from the Materials Project"}, "ground_state": {"method": "r²SCAN", "program": "our DFT code", "energy_above_hull_meV_per_atom": 0}, "notes_on_the_results": {"notes": ["By their coarse meshes of k-points, the list's energies can be several meV off.", "Spins are opposed in half of the Co–Co pairs at 6.70 Å and in all at 6.91 Å. The spins form (001) layers 3.5 Å apart, two up and two down.", "This is the lowest state found from six collinear starts. The list's distances and energies, per Co, are from rougher runs with fewer k-points, on the structure relaxed from parallel spins. With the full k-points, and relaxed only where that promised a gain, this state lies 1.8 meV per Co below the state whose large Co spins are parallel. Relaxing this order promised next to no gain, so its structure is the one to which the parallel start relaxed. The list leaves out the state without moments, which lies at +0.1.", "Calculated moments can open a gap as narrow as this crystal's in one that is really a metal, as r²SCAN's do in TaSe₂, though a real gap may also be wider."]}}